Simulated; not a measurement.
{"formula": "Pd7SnSe2", "space_group": "I4/mmm", "property": "Mössbauer parameters", "of": {"nucleus": "119Sn"}, "method": {"name": "r²SCAN", "program": "dft", "known_error": "In our tests its isomer shifts missed 27 measured ones by 0.12 mm/s on average, and its splittings were typically a quarter off, and too large for tin(II)."}, "notes": ["The parameters are for atoms at rest. Velocities are for the γ ray of 23.87 keV. The splitting has the sign of eQVzz, for the excited level's tabulated quadrupole moment Q of −132 mb (Stone, IAEA, INDC(NDS)-0833, 2021).", "The isomer shift is against CaSnO₃ or SnO₂, from the density at the nucleus by a straight line that is fitted to the measured shifts of 27 sites. How well it ranks similar crystals hasn't been tested.", "Spin–orbit coupling is left out, which can move the gradients at and beside Sn. In our tests it moved some heavy elements' by next to nothing, and Bi's in Bi₂Se₃ by over half."], "values": {"sites": {"Sn": {"isomer_shift_mm_per_s": 1.51, "quadrupole_splitting_mm_per_s": 0.29, "Vzz_1e21_V_per_m2": -3.55, "asymmetry": 0, "Vzz_axis": "along c"}}}, "structure": {"cell": {"a": 4.124, "c": 20.003}, "sites": [["Pd", "2a", 0, 0, 0], ["Pd", "4d", 0, 0.5, 0.25], ["Pd", "8g", 0, 0.5, 0.0952], ["Sn", "2b", 0, 0, 0.5], ["Se", "4e", 0, 0, 0.1721]], "relaxed_in": "r²SCAN", "starting_structure": "a calculated one from the Alexandria database"}, "ground_state": {"method": "r²SCAN", "program": "dft", "energy_above_hull_meV_per_atom": 83, "magnetic_order": "none"}, "notes_on_the_results": {"notes": ["At Sn, a coarser mesh of k-points changes the quadrupole splitting by 0.02 mm/s.", "By Löwdin's projections, Sn's valence shell holds 1.38 s and 2.59 p electrons, of which the p orbital along the axis of Vzz holds 0.91 electrons, and the two across it 0.84 each on average. These counts move charge from anions to cations, so they compare only between sites with like neighbours, and to about 0.03 electron. In our tests an imbalance of under 0.2 electron followed the gradient poorly. In a few test crystals an s electron was worth about +3.6 mm/s of shift, and a p electron −0.4."]}, "run_times": {"this_property": ["r²SCAN single point with electric field gradients, 2 runs (10 atoms): 9 s (2,304 k-points) and 11 s (1,152 k-points) on 16 vCPUs (AMD EPYC).", "r²SCAN single point (10 atoms, 576 k-points): 20 s on 4 vCPUs (AMD EPYC).", "Together these used 6.7 vCPU-minutes."]}}